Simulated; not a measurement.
{"formula": "Gd2NBr3", "space_group": "P-1", "property": "phonon spectrum", "method": {"name": "harmonic phonons by finite displacements in r²SCAN+rVV10", "program": "The DFT code for the forces and phonopy 4.13 for the interpolation, with our own scripts for the force constants and sums", "known_error": "In our tests of r²SCAN on magnetic insulators, mostly with a U, the highest optical frequency at Γ, without any longitudinal shift, was typically 1% from the measured one and at worst 35% (17 crystals), and the entropy, which lacks the spins' part, up to 22% too low (4)."}, "notes": ["The force constants are from frozen waves at 8 distinct wavevectors, on a superlattice that is at least 16 Å across.", "The LO–TO splitting is from Born charges and ε∞ found by perturbation theory with PBEsol, on the crystal as relaxed in PBEsol, so the longitudinal modes and the highest frequency are less sure than the rest.", "The sums over the modes are given whether or not the crystal survives to each temperature, and leave out anharmonicity, thermal expansion and the spins' part.", "The forces are those of its calculated ferrimagnetic order at 0 K.", "An instability between the calculated wavevectors could be missed, as could a weak one to a uniform strain.", "The Debye temperature is that of a Debye spectrum with the same mean frequency, and can lie far from the usual one, which rests on the sound waves.", "The dispersion's lines are in the reciprocal axes of the conventional cell, and run from Γ up to the wave that doubles the primitive cell. A point with * is interpolated, which is least sure for the lowest branches, and can make a real mode imaginary. At ζ = 0 the longitudinal modes have their shift for that direction.", "Wavevectors q are in the reciprocal axes of the conventional cell.", "The remaining notes are on the crystal's structure and ground state.", "The gap of a halide in r²SCAN+rVV10 is typically 25 to 35% too narrow, by our tests.", "r²SCAN+rVV10 can choose the wrong magnetic order, or give one to a crystal that really has none."], "caution": "The crystal's structure or ground state is in some doubt; see the notes after the results.", "values": {"has_imaginary_modes": false, "highest_frequency_cm-1": 646, "optical_frequencies_at_gamma_cm-1": [36, 39, 39, 52, 58, 60, 62, 66, 70, 72, 74, 75, 76, 81, 82, 87, 88, 89, 90, 91, 95, 97, 99, 102, 104, 106, 106, 111, 112, 114, 116, 119, 122, 122, 125, 128, 129, 130, 134, 134, 136, 139, 141, 143, 147, 148, 153, 158, 161, 164, 168, 173, 177, 180, 190, 194, 207, 387, 406, 411, 414, 438, 488, 490, 519, 524, 590, 598, 645], "frequencies_at_zone_boundary_cm-1": {"q = (0, 1/2, 0)": [12, 26, 37, 42, 45, 47, 55, 56, 58, 58, 64, 66, 68, 70, 74, 74, 80, 82, 84, 87, 90, 91, 92, 96, 99, 100, 103, 106, 107, 109, 111, 114, 115, 116, 119, 120, 122, 123, 127, 128, 130, 133, 133, 136, 136, 141, 141, 149, 150, 155, 158, 168, 169, 173, 174, 179, 181, 190, 194, 210, 387, 408, 411, 415, 437, 490, 491, 522, 556, 588, 597, 646], "q = (1/2, 0, 0)": [23, 32, 37, 41, 45, 47, 52, 56, 59, 65, 68, 70, 71, 73, 77, 78, 80, 80, 82, 88, 89, 92, 92, 99, 99, 102, 102, 102, 106, 108, 109, 111, 113, 116, 120, 121, 124, 125, 126, 128, 132, 134, 135, 138, 139, 139, 141, 145, 150, 152, 154, 157, 170, 174, 175, 178, 185, 186, 197, 201, 399, 400, 415, 428, 463, 464, 513, 518, 548, 574, 631, 634], "q = (1/2, 0, 1/2)": [23, 30, 34, 40, 44, 48, 48, 57, 59, 64, 66, 68, 71, 73, 75, 79, 81, 86, 86, 88, 91, 92, 92, 98, 99, 99, 102, 103, 105, 108, 109, 112, 113, 118, 118, 122, 122, 126, 128, 130, 131, 133, 136, 137, 138, 140, 143, 148, 149, 154, 156, 159, 169, 172, 174, 177, 180, 190, 192, 210, 387, 406, 411, 414, 434, 486, 504, 517, 551, 600, 604, 646], "q = (0, 0, 1/2)": [25, 28, 30, 33, 36, 43, 47, 58, 58, 64, 68, 69, 71, 74, 76, 81, 82, 82, 83, 87, 88, 89, 91, 91, 99, 100, 101, 105, 107, 110, 113, 113, 118, 119, 120, 121, 122, 124, 129, 130, 132, 134, 135, 138, 138, 141, 142, 145, 149, 155, 157, 159, 168, 171, 172, 178, 183, 187, 199, 200, 399, 400, 418, 428, 455, 490, 496, 528, 548, 585, 630, 631], "q = (0, 1/2, 1/2)": [31, 32, 35, 40, 47, 47, 47, 54, 56, 59, 62, 66, 67, 72, 74, 80, 81, 83, 86, 89, 91, 91, 94, 96, 98, 98, 100, 102, 107, 108, 112, 114, 115, 118, 118, 119, 122, 124, 127, 128, 132, 132, 136, 136, 137, 139, 146, 147, 157, 157, 158, 162, 165, 168, 174, 178, 182, 187, 201, 201, 399, 400, 417, 428, 461, 491, 516, 518, 538, 558, 628, 634], "q = (1/2, 1/2, 0)": [31, 36, 40, 44, 48, 50, 53, 59, 63, 64, 65, 66, 68, 74, 74, 79, 81, 84, 87, 90, 90, 91, 92, 93, 98, 99, 99, 100, 106, 106, 111, 114, 115, 117, 117, 118, 120, 123, 125, 126, 128, 132, 133, 135, 136, 142, 142, 144, 148, 161, 163, 164, 169, 169, 175, 178, 183, 189, 198, 202, 399, 400, 415, 427, 464, 473, 511, 519, 545, 559, 631, 637], "q = (1/2, 1/2, 1/2)": [35, 35, 37, 37, 46, 48, 51, 56, 58, 60, 65, 68, 72, 74, 76, 78, 82, 83, 86, 87, 87, 88, 93, 96, 98, 101, 103, 106, 107, 108, 109, 113, 114, 117, 117, 121, 122, 125, 125, 127, 128, 131, 133, 135, 136, 139, 142, 148, 155, 157, 159, 160, 167, 169, 178, 180, 182, 191, 191, 213, 388, 407, 411, 415, 434, 489, 508, 534, 537, 596, 603, 645]}, "dispersion_cm-1": {"(ζ, 0, 0)": {"ζ = 0": [0, 0, 0, 36, 39, 41, 54, 58, 61, 62, 67, 70, 72, 75, 76, 77, 81, 82, 87, 89, 89, 90, 91, 97, 98, 99, 103, 106, 106, 106, 111, 112, 114, 116, 119, 122, 123, 125, 128, 129, 132, 134, 134, 139, 139, 141, 143, 148, 149, 153, 159, 161, 166, 171, 173, 178, 180, 190, 194, 207, 387, 411, 414, 434, 438, 488, 497, 520, 562, 590, 598, 645], "ζ = 1/4*": [13, 23, 32, 36, 44, 44, 51, 53, 60, 65, 68, 71, 72, 75, 76, 77, 80, 82, 85, 87, 89, 90, 92, 95, 99, 101, 103, 104, 105, 108, 110, 112, 113, 115, 119, 123, 124, 125, 127, 127, 133, 134, 134, 138, 139, 141, 144, 145, 149, 153, 156, 160, 168, 172, 174, 179, 180, 190, 195, 204, 390, 409, 413, 433, 443, 481, 506, 519, 556, 577, 616, 642], "ζ = 1/2": [23, 32, 37, 41, 45, 47, 52, 56, 59, 65, 68, 70, 71, 73, 77, 78, 80, 80, 82, 88, 89, 92, 92, 99, 99, 102, 102, 102, 106, 108, 109, 111, 113, 116, 120, 121, 124, 125, 126, 128, 132, 134, 135, 138, 139, 139, 141, 145, 150, 152, 154, 157, 170, 174, 175, 178, 185, 186, 197, 201, 399, 400, 415, 428, 463, 464, 513, 518, 548, 574, 631, 634]}, "(0, ζ, 0)": {"ζ = 0": [0, 0, 0, 36, 39, 39, 53, 58, 61, 62, 67, 70, 72, 75, 76, 78, 81, 82, 87, 89, 90, 91, 91, 96, 97, 100, 103, 104, 106, 107, 111, 112, 114, 116, 121, 122, 123, 125, 129, 129, 130, 134, 134, 137, 139, 141, 143, 148, 153, 157, 159, 161, 164, 171, 173, 180, 180, 191, 194, 207, 387, 408, 411, 414, 438, 488, 491, 523, 552, 590, 598, 645], "ζ = 1/4*": [9, 17, 32, 38, 41, 42, 53, 54, 60, 62, 66, 69, 69, 73, 73, 75, 82, 83, 85, 86, 90, 91, 94, 95, 97, 100, 102, 105, 106, 108, 110, 114, 114, 117, 119, 121, 123, 124, 128, 129, 130, 133, 134, 137, 138, 140, 142, 151, 152, 155, 158, 165, 167, 172, 174, 179, 181, 190, 194, 208, 387, 408, 412, 415, 437, 489, 490, 523, 554, 588, 598, 645], "ζ = 1/2": [12, 26, 37, 42, 45, 47, 55, 56, 58, 58, 64, 66, 68, 70, 74, 74, 80, 82, 84, 87, 90, 91, 92, 96, 99, 100, 103, 106, 107, 109, 111, 114, 115, 116, 119, 120, 122, 123, 127, 128, 130, 133, 133, 136, 136, 141, 141, 149, 150, 155, 158, 168, 169, 173, 174, 179, 181, 190, 194, 210, 387, 408, 411, 415, 437, 490, 491, 522, 556, 588, 597, 646]}, "(0, 0, ζ)": {"ζ = 0": [0, 0, 0, 36, 39, 39, 52, 58, 61, 62, 67, 70, 72, 74, 76, 80, 81, 84, 87, 89, 89, 90, 91, 97, 98, 99, 102, 103, 106, 108, 111, 112, 114, 118, 120, 122, 123, 125, 128, 129, 131, 134, 134, 139, 139, 141, 143, 148, 148, 153, 159, 161, 165, 169, 173, 178, 180, 190, 194, 207, 387, 411, 414, 438, 442, 488, 500, 522, 561, 590, 599, 645], "ζ = 1/4*": [15, 16, 30, 33, 37, 42, 48, 50, 61, 67, 68, 70, 73, 75, 75, 79, 82, 82, 86, 86, 89, 90, 92, 94, 95, 100, 102, 105, 107, 110, 112, 114, 115, 118, 120, 122, 124, 124, 128, 129, 131, 134, 135, 137, 140, 140, 143, 147, 148, 154, 157, 160, 167, 169, 172, 177, 181, 189, 195, 205, 390, 409, 414, 434, 448, 489, 498, 526, 553, 586, 613, 641], "ζ = 1/2": [25, 28, 30, 33, 36, 43, 47, 58, 58, 64, 68, 69, 71, 74, 76, 81, 82, 82, 83, 87, 88, 89, 91, 91, 99, 100, 101, 105, 107, 110, 113, 113, 118, 119, 120, 121, 122, 124, 129, 130, 132, 134, 135, 138, 138, 141, 142, 145, 149, 155, 157, 159, 168, 171, 172, 178, 183, 187, 199, 200, 399, 400, 418, 428, 455, 490, 496, 528, 548, 585, 630, 631]}}, "density_of_states": {"bin_width_cm-1": 40, "percent_of_modes": [5, 17, 26, 22, 11, 1, 0, 0, 0, 1, 5, 1, 3, 2, 1, 2, 1]}, "mean_frequency_cm-1": 174, "mean_frequency_by_element_cm-1": {"Gd": 122, "N": 486, "Br": 106}, "debye_temperature_of_the_mean_frequency_K": 335, "widest_gap_cm-1": 173, "branch_groups": [{"branches": 60, "range_cm-1": [0, 213], "kinetic_energy_percent": {"Br": 60, "Gd": 40}}, {"branches": 12, "range_cm-1": [386, 646], "kinetic_energy_percent": {"N": 97}}], "zero_point_energy_meV_per_atom": 32.4, "vibrational_free_energy_meV_per_atom": {"50 K": 31, "100 K": 26, "200 K": 2, "298 K": -32, "600 K": -180, "1000 K": -433}, "vibrational_entropy_J_per_K_mol_atoms": {"50 K": 6.2, "100 K": 15.7, "200 K": 29.0, "298 K": 37.9, "600 K": 54.4, "1000 K": 67.0}, "isochoric_heat_capacity_J_per_K_mol_atoms": {"50 K": 10.2, "100 K": 16.9, "200 K": 21.2, "298 K": 22.9, "600 K": 24.3, "1000 K": 24.7}, "isochoric_specific_heat_at_298_K_J_per_g_K": 0.241, "mean_on_site_force_constant_N_per_m": {"Gd": 178, "N": 204, "Br": 61}, "rms_displacement_along_one_axis_at_298_K_Å": {"Gd": 0.1, "N": 0.099, "Br": 0.132}, "rms_displacement_along_one_axis_at_0_K_Å": {"Gd": 0.035, "N": 0.055, "Br": 0.05}, "rms_displacement_by_axis_at_298_K_Å": {"Gd": {"a": 0.099, "b": 0.102, "c": 0.096}, "N": {"a": 0.097, "b": 0.107, "c": 0.092}, "Br": {"a": 0.143, "b": 0.121, "c": 0.129}}}, "structure": {"cell": {"a": 8.231, "b": 8.338, "c": 10.264, "alpha": 107.25, "beta": 103.84, "gamma": 99.24}, "sites": [["Gd", "2i", 0.0725, 0.4182, 0.3566], ["Gd", "2i", 0.2002, 0.2571, 0.6742], ["Gd", "2i", 0.3443, 0.5789, 0.0596], ["Gd", "2i", 0.4073, 0.6601, 0.7291], ["N", "2i", 0.1529, 0.4773, 0.5934], ["N", "2i", 0.4023, 0.4721, 0.8521], ["Br", "2i", 0.035, 0.6394, 0.1731], ["Br", "2i", 0.0731, 0.0698, 0.3629], ["Br", "2i", 0.2237, 0.8167, 0.9113], ["Br", "2i", 0.2255, 0.2558, 0.1122], ["Br", "2i", 0.4291, 0.656, 0.4364], ["Br", "2i", 0.4546, 0.0547, 0.7418]], "relaxed_in": "r²SCAN+rVV10", "starting_structure": "a measured one from the Crystallography Open Database"}, "ground_state": {"method": "r²SCAN+rVV10", "program": "dft", "energy_above_hull_meV_per_atom": 0, "magnetic_order": "ferrimagnetic", "kind_of_order_is_decided_in_this_method": false}, "notes_on_the_results": {"notes": ["The optical frequencies at Γ are without the shift of the longitudinal modes, which takes none above the highest.", "The zone's boundary is listed only where a wave doubles the cell. The softest mode there has 51% of its kinetic energy on Br and 47% on Gd. Br moves furthest.", "The remaining notes are on the crystal's structure and ground state.", "The magnetic order is undecided, since the lowest states are too close to rank with confidence. Its opposed Gd moments are equal, as in an antiferromagnet, and it counts as ferrimagnetic only because no symmetry relates their sites."]}, "run_times": {"this_property": ["r²SCAN+rVV10 single point, 334 runs (spin-polarised): from 32 s (24 atoms, 4×4×4 k-mesh) to 8.2 min (48 atoms, 32 k-points) on 16 vCPUs, summing to 20 h.", "PBEsol single point, 2 runs (24 atoms, spin-polarised): 13 s (18 k-points) and 57 s (80 k-points) on 16 vCPUs (Intel Xeon).", "PBEsol relaxation (24 atoms, 18 k-points, spin-polarised, 6 steps): 40 s on 16 vCPUs (Intel Xeon).", "PBEsol single point with band energies, 2 runs (24 atoms, 80 k-points, spin-polarised): 1.7 min (bands at 37 k-points) and 2.8 min (bands at 96 k-points) on 16 vCPUs (Intel Xeon).", "PBEsol DFPT permittivity and Born charges with their ground state (24 atoms, 36 k-points, further k-points of its own for the field's response, spin-polarised): 4.6 min on 16 vCPUs (Intel Xeon).", "phonopy, phonon spectrum and thermal properties from given force constants (24 atoms): 7 s on 4 vCPUs (AMD EPYC).", "phonopy, phonon density of states from given force constants (24 atoms): 2 s on 4 vCPUs (AMD EPYC).", "phonopy, phonon dispersion from given force constants (24 atoms): 2 s on 4 vCPUs (AMD EPYC).", "Together these used 317 vCPU-hours."]}}